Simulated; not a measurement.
{"formula": "CsCuZrS3", "space_group": "Cmcm", "property": "relaxed structure and ground state", "method": {"name": "HSEsol", "program": "dft", "in_general": "The crystal is relaxed with density functional theory in a plane-wave PAW code, using HSEsol, a hybrid of PBEsol with a quarter of exact exchange at short range, with spin. DFT starts from a learned potential's guess (PET-MAD or PET-OMat) where that lies near the starting structure, and from the starting structure too where the guess goes far. A few collinear magnetic orders are tried wherever a moment survives, and the relaxation keeps the starting symmetry unless such an order lowers it. All this is at 0 K, for perfectly ordered crystals, without zero-point energy, spin–orbit coupling, a Hubbard U or long-range dispersion forces. Here r²SCAN relaxes each crystal first and searches its magnetic orders. HSEsol then relaxes it again on a coarser k-mesh, and its energy is corrected to the usual mesh by the change that r²SCAN shows between the two. In HSE06, where we tested it, that leaves an error of about 2 meV per atom in an insulator, and up to 20 in a metal. Where both functionals give a crystal no moments and a gap of over 0.15 eV, and r²SCAN shows that the coarser mesh displaces its structure, that is corrected in the same way.", "caveats": ["HSEsol keeps HSE06's screening length, which HSE06's authors chose partly by its agreement with 13 solids' measured band gaps, and this crystal may have been among them."]}, "values": {"volume_Å3_per_atom": 23.21, "density_g_per_cm3": 4.58, "formation_energy_eV_per_atom": -1.485, "band_gap_eV": 1.47, "least_direct_gap_eV": 1.47, "magnetic_order": "none"}, "structure": {"cell": {"a": 3.746, "b": 15.264, "c": 9.738}, "sites": [["Cs", "4c", 0, 0.2575, 0.25], ["Cu", "4c", 0, 0.5337, 0.25], ["Zr", "4a", 0, 0, 0], ["S", "4c", 0, 0.9443, 0.25], ["S", "8f", 0, 0.3891, 0.5503]], "relaxed_in": "HSEsol", "starting_structure": "a calculated one from the Alexandria database", "before_relaxation": {"space_group": "Cmcm", "cell": {"a": 3.808, "b": 15.649, "c": 9.885}, "sites": [["Cs", "4c", 0, 0.2571, 0.25], ["Cu", "4c", 0, 0.532, 0.25], ["Zr", "4a", 0, 0, 0], ["S", "4c", 0, 0.9441, 0.25], ["S", "8f", 0, 0.3905, 0.5526]]}}, "notes_on_the_results": {"notes": ["Relaxed CsCuZrS₃: space group Cmcm, 12 atoms in the primitive cell, 23.21 Å³ per atom, 4.58 g/cm³", "Neighbours: Cs has 8 S (2 at 3.41, 4 at 3.51 and 2 at 3.55 Å). Cu has 4 S (2 at 2.27 and 2 at 2.32 Å) and 4 Zr at 3.11 Å [CuS₄ tetrahedron, angles 108 to 118°]. Zr has 6 S (4 at 2.57 and 2 at 2.58 Å) and 4 Cu at 3.11 Å [ZrS₆ octahedron, angles 86 to 94°]. S1 has 2 Cu at 2.32 Å (108° apart), 2 Zr at 2.58 Å and 2 Cs at 3.41 Å. S2 has 1 Cu at 2.27 Å, 2 Zr at 2.57 Å and 3 Cs (2 at 3.51 and 1 at 3.55 Å). The shortest Cs–Cs distance is 3.75 Å, Cu–Cu 3.75 Å, Zr–Zr 3.75 Å and Cs–Cu 3.90 Å.", "Formation energy: −1.485 eV per atom, from bcc Cs (space group Im-3m), fcc Cu (space group Fm-3m), ω-Zr (space group P6/mmm; HSEsol puts this form 12 meV per atom lower than hcp Zr) and orthorhombic S₈ (space group Fddd).", "Magnetism: no moments. No lower state with moments came from a search in r²SCAN, or from a start with high spins in HSEsol.", "r²SCAN had relaxed the crystal to 24.13 Å³ per atom.", "Band gap (HSEsol): 1.47 eV, direct, at Γ. On this structure r²SCAN's gap is 0.88 eV, and direct."]}, "run_times": {"this_calculation": ["The learned potential PET-MAD, first guess at the structure, which DFT may not use (12 atoms): 10 s on 4 vCPUs (Intel Xeon).", "r²SCAN single point, 5 runs (12 atoms): from 7 s (48 k-points) to 21 s (160 k-points) on 4 vCPUs, summing to 73 s.", "r²SCAN relaxation (12 atoms, 81 k-points, 4 steps): 9 s on 16 vCPUs (AMD EPYC).", "HSEsol single point, 4 runs (12 atoms, 48 k-points): from 74 s to 4.8 min (spin-polarised) on 16 vCPUs, summing to 9.9 min.", "PBEsol+U single point (12 atoms, 10 k-points, spin-polarised): 12 s on 4 vCPUs (Intel Xeon Platinum 8488C).", "HSEsol relaxation (12 atoms, 48 k-points, 5 steps): 12 min on 16 vCPUs (Intel Xeon).", "r²SCAN single point with band energies (12 atoms, 80 k-points, bands at 118 k-points): 7 s on 16 vCPUs (AMD EPYC).", "r²SCAN single point with band energies (12 atoms, 80 k-points, bands at 4 k-points): 8 s on 4 vCPUs (AMD EPYC).", "HSEsol single point with band energies (12 atoms, 81 k-points, bands at 3 k-points): 96 s on 16 vCPUs (AMD EPYC).", "Together these used 6.5 vCPU-hours."]}}